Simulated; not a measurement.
{"formula": "ScAl3", "space_group": "Pm-3m", "property": "relaxed structure and ground state", "method": {"name": "PBE+D3", "program": "dft", "in_general": "The crystal is relaxed with density functional theory in a plane-wave PAW code, using PBE+D3, with spin. That is PBE, a GGA functional, with the D3(BJ) correction for dispersion forces. DFT starts from a learned potential's guess (PET-MAD or PET-OMat) where that lies near the starting structure, and from the starting structure too where the guess goes far. A few collinear magnetic orders are tried wherever a moment survives, and the relaxation keeps the starting symmetry unless such an order lowers it. All this is at 0 K, for perfectly ordered crystals, without zero-point energy, spin–orbit coupling or a Hubbard U."}, "values": {"volume_Å3_per_atom": 16.6, "density_g_per_cm3": 3.15, "formation_energy_eV_per_atom": -0.48, "band_gap_eV": 0.0, "magnetic_order": "none"}, "structure": {"cell": {"a": 4.049}, "sites": [["Sc", "1a", 0, 0, 0], ["Al", "3c", 0, 0.5, 0.5]], "relaxed_in": "PBE+D3", "starting_structure": "a calculated one from the Materials Project", "before_relaxation": {"space_group": "Pm-3m", "cell": {"a": 4.088}, "sites": [["Sc", "1a", 0, 0, 0], ["Al", "3c", 0, 0.5, 0.5]]}}, "notes_on_the_results": {"notes": ["Relaxed ScAl₃: space group Pm-3m, 4 atoms in the primitive cell, 16.60 Å³ per atom, 3.15 g/cm³", "Neighbours: Sc has 12 Al at 2.86 Å [cuboctahedron]. Al has 4 Sc at 2.86 Å and 8 Al at 2.86 Å [cuboctahedron].", "Formation energy: −0.480 eV per atom, from hcp Sc (space group P6_3/mmc) and fcc Al (space group Fm-3m).", "Magnetism: no moments survive from a start with parallel spins.", "Band gap (PBE+D3): none, so it is a metal. The density of states at the Fermi level, averaged over about 0.1 eV, is 0.31 per eV per atom."]}, "run_times": {"this_calculation": ["PBE+D3 single point, 3 runs (4 atoms): from 1 s (128 k-points, spin-polarised) to 1 s (500 k-points, light settings) on 4 vCPUs, summing to 3 s.", "PBE+D3 relaxation, 2 runs (4 atoms): 4 s (9×9×9 k-mesh, 5 steps) and 5 s (3,456 k-points, 4 steps) on 4 vCPUs.", "PBE+D3 single point with band energies (4 atoms, 686 k-points, bands at 140 k-points): 2 s on 4 vCPUs (Intel Xeon).", "s-dftd3, D3 dispersion energies at several volumes (4 atoms): 1 s on 4 vCPUs (AMD EPYC).", "Together these used 60 vCPU-seconds."]}}